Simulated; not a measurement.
{"formula": "MnSc2S4", "space_group": "Fd-3m", "property": "electronic permittivity and Born charges", "method": {"name": "HSE06 perturbation theory, with the ions held, on the structure from r²SCAN, in its magnetic order and averaged over that order's domains", "program": "dft", "known_error": "In our tests of HSE06 on 15 magnetic insulators, beside four in which it gave no value or didn't finish, the electronic permittivity was typically 6% from the measured one, and no crystal's mean error was much over 10%, except in two compounds of Eu, whose values were 20 and 51% too high."}, "notes": ["The structure's stability wasn't tested in HSE06.", "The remaining notes are on the crystal's structure and ground state.", "r²SCAN can choose the wrong magnetic order, or give one to a crystal that really has none."], "caution": "Some of these results are doubtful; see the notes after them.", "structure": {"origin_choice": 2, "cell": {"a": 10.605}, "sites": [["Mn", "8a", 0.125, 0.125, 0.125], ["Sc", "16d", 0.5, 0.5, 0.5], ["S", "32e", 0.2566, 0.2566, 0.2566]], "relaxed_in": "r²SCAN", "starting_structure": "a measured one from the Crystallography Open Database"}, "values": {"electronic_permittivity": null, "refractive_index": null, "principal_refractive_indices": null, "birefringence": null, "reflectance_below_the_gap": null, "electronic_polarisability_Å3_per_formula_unit": null, "electronic_permittivity_tensor": null, "born_charges_e": null}, "ground_state": {"method": "r²SCAN", "program": "dft", "energy_above_hull_meV_per_atom": 0, "magnetic_order": "antiferromagnetic"}, "notes_on_the_results": {"notes": ["The numbers that follow are only as calculated, and are too unsure to count as results. The response to a field didn't converge with the k-points of our usual mesh, and a run on a finer one gave no result.", "Electronic permittivity ε∞, with the ions held: 5.77. Well below the gap and above the vibrations, the mean gives a refractive index of 2.402.", "Born charges in e, as means over directions: Mn +2.37, Sc +3.57 (principal values +3.00, +3.00 and +4.70), S −2.38.", "The remaining notes are on the crystal's structure and ground state.", "Without a U, the gap in r²SCAN of a compound with moments on an open d shell can be several times too narrow."]}, "run_times": {"this_property": ["HSE06 single point (28 atoms, 8 k-points, spin-polarised): 50 s on 16 vCPUs (AMD EPYC).", "HSE06 DFPT permittivity and Born charges with their ground state (28 atoms, 8 k-points, spin-polarised): 28 min on 32 vCPUs (AMD EPYC).", "PBEsol+U single point (28 atoms, 3×3×3 k-mesh, spin-polarised): 16 s on 4 vCPUs (AMD EPYC 9R45).", "PBEsol+U single point (28 atoms, 64 k-points, spin-polarised): 18 s on 16 vCPUs (AMD EPYC).", "PBEsol+U single point with band energies, 2 runs (28 atoms, 64 k-points, spin-polarised): 17 s (bands at 4 k-points) and 31 s (bands at 42 k-points) on 16 vCPUs (AMD EPYC).", "PBEsol+U DFPT permittivity and Born charges with their ground state (28 atoms, 8 k-points, spin-polarised): 94 s on 16 vCPUs (AMD EPYC).", "PBEsol+U DFPT permittivity and Born charges with their ground state (28 atoms, 36 k-points, 384-point k-mesh for the field's response in a reduced basis, spin-polarised): 6.4 min on 32 vCPUs (AMD EPYC).", "HSE06 DFPT permittivity and Born charges with their ground state, unfinished (28 atoms, 32 k-points, spin-polarised): 10 h on 32 vCPUs (AMD EPYC).", "Together these used 339 vCPU-hours."]}}